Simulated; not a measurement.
{"formula": "Ti12TaSn3", "space_group": "Pmmm", "property": "magnetic moments under pressure", "method": {"name": "r²SCAN, from cells of slightly less and more volume with the shape and atoms relaxed, at 0 K", "program": "dft", "known_error": "In our tests of r²SCAN on three strongly magnetic metals, the net moment's fall with pressure was within 12% of the measured one in two of them, but three times too small in YFe₂, and in 29 crystals whose d ln m/d ln V was 1 or more, another meta-GGA found no magnetic order in half, and typically differed by a factor of two in the rest."}, "notes": ["The values leave out spin–orbit coupling.", "The remaining notes are on the crystal's structure and ground state.", "r²SCAN can give a metal moments that are too large, or that the real one lacks, and can choose the wrong order."], "caution": "The crystal's structure or ground state is in some doubt; see the notes after the results.", "values": {"log_moment_slope_with_log_volume": 2.15, "hydrostatic_bulk_modulus_GPa": 116}, "structure": {"cell": {"a": 5.243, "b": 5.276, "c": 10.396}, "sites": [["Ti", "2i", 0.2542, 0, 0], ["Ti", "2j", 0.2514, 0, 0.5], ["Ti", "2r", 0, 0.5, 0.1247], ["Ti", "2r", 0, 0.5, 0.3797], ["Ti", "4v", 0.5, 0.2505, 0.2409], ["Ta", "1f", 0.5, 0.5, 0], ["Sn", "1h", 0.5, 0.5, 0.5], ["Sn", "2q", 0, 0, 0.2517]], "relaxed_in": "r²SCAN", "starting_structure": "a calculated one from the Alexandria database"}, "ground_state": {"method": "r²SCAN", "program": "dft", "energy_above_hull_meV_per_atom": 24, "magnetic_order": "ferrimagnetic", "kind_of_order_is_decided_in_this_method": false}, "notes_on_the_results": {"notes": ["With 2% less and more volume (steps of 0.02 in ln V), and the shape and atoms relaxed, in the same magnetic order, the pressure changes by +2.40 and −2.22 GPa, which is a bulk modulus of 116 GPa. Each 1% of volume changes a by 0.30%, b by 0.33% and c by 0.37%.", "The integral of the spin density's size, which is 0.51 μB per atom, changes by −4.23% when squeezed and by +4.36% when stretched, so d ln m/d ln V is 2.15. The net moment changes by −0.169 and +0.183 μB per formula unit.", "The remaining notes are on the crystal's structure and ground state.", "The magnetic order is undecided, since the lowest states are too close to rank with confidence."]}, "run_times": {"this_property": ["r²SCAN relaxation in a fixed cell, 6 runs (16 atoms, 294 k-points, spin-polarised): from 54 s (1 step) to 2.6 min (5 steps) on 16 vCPUs (Intel Xeon), summing to 11 min."]}}